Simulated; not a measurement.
{"formula": "Na4HgSe3", "space_group": "Cc", "property": "Bader charges", "method": {"name": "r²SCAN+rVV10, with Bader's analysis of the density", "program": "our DFT code", "known_error": "In our tests on over 100 crystals, our DFT code's and VASP's mean charges of an element differed by 0.01 e in the median, and by about 0.3 e at most, in perchlorates, where our DFT code's match a calculation with all the electrons."}, "notes": ["Sites are numbered by element in the order of the structure's list, and are given only where an element's atoms differ by 0.05 e or more.", "A Bader charge is not an oxidation state: in a salt it's usually smaller, and in an alloy it also counts how the atoms share the space.", "Our own script averages the atoms' charges, and gives any maximum of the density on a bond between two like atoms of a non-metal or metalloid to those atoms.", "The values leave out spin–orbit coupling.", "The remaining notes are on the crystal's structure and ground state.", "The gap in r²SCAN+rVV10 is typically 20 to 30% too narrow, by our tests."], "caution": "The crystal's structure or ground state is in some doubt; see the notes after the results.", "structure": {"cell": {"a": 14.759, "b": 7.005, "c": 9.568, "beta": 115.49}, "sites": [["Na", "4a", 0, 0.1551, 0], ["Na", "4a", 0.0657, 0.2928, 0.718], ["Na", "4a", 0.2201, 0.2265, 0.4833], ["Na", "4a", 0.3808, 0.2247, 0.8694], ["Hg", "4a", 0.2347, 0.3172, 0.1235], ["Se", "4a", 0.0665, 0.4849, 0.4592], ["Se", "4a", 0.2039, -0.0014, 0.2277], ["Se", "4a", 0.3972, 0.483, 0.1571]], "relaxed_in": "r²SCAN+rVV10", "starting_structure": "a calculated one from the Alexandria database"}, "values": {"mean_charges_e": {"Na": 0.84, "Hg": 0.25, "Se": -1.2}, "charges_of_unlike_sites_e": {"Se1": -1.26, "Se2": -1.17, "Se3": -1.18}, "mean_basin_volumes_Å3": {"Na": 10.8, "Hg": 32.5, "Se": 48.5}}, "ground_state": {"method": "r²SCAN+rVV10", "program": "our DFT code", "energy_above_hull_meV_per_atom": 52, "magnetic_order": "none"}, "notes_on_the_results": {"notes": ["The remaining notes are on the crystal's structure and ground state.", "The crystal's relaxation moved far from the starting structure."]}, "run_times": {"this_property": ["Our DFT code, r²SCAN+rVV10 single point with Bader charges (16 atoms, 100 k-points): 18 s on 16 vCPUs (AMD EPYC)."]}}